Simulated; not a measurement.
{"formula": "TeO2", "space_group": "Pbca", "property": "Seebeck coefficient against doping and temperature", "of": {"carriers": "electrons"}, "method": {"name": "Boltzmann equation at a constant relaxation time, on r²SCAN's bands with spin–orbit coupling and without rVV10", "program": "The DFT code and BoltzTraP2 26.3.1", "known_error": "In our only tests with gaps over 1 eV in r²SCAN, on three oxides and TiCoSb, whose gaps reach 2.2 eV, it fell short of all 14 measured coefficients, typically by a third. Our checks add no k-points between the lines that a note describes, so a value can occasionally be off by several times what they show, above all where many bands cross near an edge, as in a supercell."}, "notes": ["Each mass is that of one parabolic band with as many electrons and the same conductivity or Seebeck coefficient.", "The values without an axis are for grains of all orientations side by side.", "While one sign of carrier conducts, the coefficient depends on how the relaxation time changes with energy, and not on its length. The second set of values has scattering in proportion to the density of states, which in doped crystals missed measurements by more, nearly always falling short, and sometimes had the wrong sign.", "The highest power factor is sought among the dopings of 10¹⁷ to 10²¹ per cm³ that give the coefficient the carriers' own sign, and leave the Fermi level within 0.5 eV of the gap.", "Doping only moves the Fermi level in the static crystal's bands, which is crude at 10²¹ per cm³. Phonon drag and polarons are left out, and whether the crystal can be so doped or so heated isn't calculated.", "The remaining notes are on the crystal's structure and ground state.", "A crystal with this formula and space group has been made, but this one began from another, predicted structure, and needn't have the same arrangement of atoms.", "The gap in r²SCAN+rVV10 is typically 20 to 30% too narrow, by our tests."], "values": {"net_doping_per_cm3": [1e+18, 1e+19, 1e+20, 1e+21], "seebeck_coefficient_microvolt_per_K": {"300 K": [-555, -358, -175, -56], "600 K": [-652, -454, -261, -102], "900 K": [-709, -511, -315, -139]}, "seebeck_coefficient_with_scattering_by_density_of_states_microvolt_per_K": {"300 K": [-495, -301, -134, -32], "600 K": [-598, -400, -210, -65], "900 K": [-653, -455, -261, -93]}, "seebeck_coefficient_by_axis_microvolt_per_K": {"a": {"300 K": [-573, -376, -188, -54], "600 K": [-661, -463, -268, -99], "900 K": [-711, -513, -317, -136]}, "b": {"300 K": [null, null, -142, -58], "600 K": [-628, -431, -243, -116], "900 K": [-706, -508, -316, -158]}, "c": {"300 K": [-558, -362, -175, -57], "600 K": [-651, -453, -260, -102], "900 K": [-706, -508, -312, -134]}}, "conductivity_over_relaxation_time_1e18_per_ohm_m_s": {"300 K": [0.024, 0.24, 2.2, 19], "600 K": [0.021, 0.21, 2.1, 19], "900 K": [0.02, 0.2, 1.9, 18]}, "conductivity_over_relaxation_time_by_axis_1e18_per_ohm_m_s": {"a": {"300 K": [0.032, 0.32, 3.2, 31], "600 K": [0.032, 0.32, 3.2, 30], "900 K": [0.03, 0.3, 3.0, 28]}, "b": {"300 K": [null, null, 1.3, 8.2], "600 K": [0.011, 0.11, 1.1, 8.7], "900 K": [0.01, 0.1, 0.97, 9.1]}, "c": {"300 K": [0.023, 0.22, 2.1, 18], "600 K": [0.02, 0.2, 2.0, 18], "900 K": [0.019, 0.18, 1.8, 17]}}, "fermi_level_above_the_conduction_band_bottom_eV": {"300 K": [-0.1, -0.04, 0.03, 0.2], "600 K": [-0.26, -0.14, -0.01, 0.18], "900 K": [-0.45, -0.27, -0.08, 0.16]}, "conductivity_mass_in_electron_masses": {"300 K": [1.2, 1.2, 1.3, 1.5], "600 K": [1.3, 1.3, 1.4, 1.5], "900 K": [1.4, 1.4, 1.5, 1.6]}, "seebeck_mass_in_electron_masses": {"300 K": [1.6, 1.6, 1.7, 1.9], "600 K": [1.7, 1.7, 1.7, 1.9], "900 K": [1.8, 1.8, 1.8, 1.8]}, "highest_power_factor_over_relaxation_time_1e10_W_per_m_K2_s": {"300 K": 6.9, "600 K": 20, "900 K": 35}, "doping_at_that_power_factor_per_cm3": {"300 K": 2e+20, "600 K": 7e+20, "900 K": 1e+21}, "seebeck_coefficient_at_that_power_factor_microvolt_per_K": {"300 K": -143, "600 K": -126, "900 K": -142}, "gap_of_these_bands_eV": 3.01}, "structure": {"cell": {"a": 5.21, "b": 13.784, "c": 5.105}, "sites": [["Te", "8c", 0.1869, 0.1276, 0.0755], ["O", "8c", 0.0171, 0.2076, 0.3325], ["O", "8c", 0.1375, 0.5476, 0.3272]], "relaxed_in": "r²SCAN+rVV10", "starting_structure": "a calculated one from the Alexandria database"}, "ground_state": {"method": "r²SCAN+rVV10", "program": "dft", "energy_above_hull_meV_per_atom": 9, "magnetic_order": "none"}, "notes_on_the_results": {"notes": ["The bands have a gap of 3.01 eV, against a gap of 3.06 eV without spin–orbit coupling.", "The sums count the calculated bands' states within 1.2 eV of the band edges, with BoltzTraP2's limit on the Fermi function's argument (fd._FD_XMAX) set to 60. For the second set, our script finds the mean squared velocity at each energy in bins of 0.005 meV, on up to eight randomly shifted k-meshes.", "BoltzTraP2 interpolated the bands from 496 k-points that symmetry leaves distinct, and misses further points near the edges by about 1 meV. The crystal's lattice planes lie up to 13.8 Å apart, so each k-point near a band edge was put on a line of 16 across the zone, at right angles to those planes. As a check, the sums were repeated with lines of half as many, and with a Fourier series that is smoother from one line to the next, each time with other random shifts. That changes the given tables of Seebeck coefficients and conductivities by 5% or less, with a coefficient's size taken as at least 86 μV/K and at most 500. Any that it changes by over 5%, or doesn't give, is null, as is an axis's coefficient wherever its conductivity is. So is any mass or power factor that rests on one, or itself changes by over 10%, or whose best doping isn't settled.", "The remaining notes are on the crystal's structure and ground state.", "The crystal lies 9 meV per atom above another structure of this formula, a measured one (COD 1530871) in space group P4_32_12, whose strongest bonds, judged by their lengths, form a three-dimensional network."]}, "run_times": {"this_property": ["r²SCAN single point, 2 runs (24 atoms): 13 s (32 k-points) and 22 s (100 k-points) on 4 vCPUs (AMD EPYC).", "r²SCAN single point with band energies (24 atoms, 32 k-points, bands at 38 k-points): 12 s on 16 vCPUs (AMD EPYC).", "r²SCAN single point with band energies, 4 runs (24 atoms, 32 k-points, bands at 8 k-points): 15 to 17 s each on 4 vCPUs (AMD EPYC), summing to 65 s.", "r²SCAN+SOC single point with band energies, 3 runs (24 atoms, 32 k-points): from 30 s (bands at 27 k-points) to 51 s (bands at 64 k-points) on 16 vCPUs (AMD EPYC), summing to 2.0 min.", "r²SCAN+SOC single point with band energies, 3 runs (24 atoms, 32 k-points, bands at 129 k-points): 3.0 to 3.2 min each on 16 vCPUs (Intel Xeon), summing to 9.3 min.", "BoltzTraP2, band interpolation and Boltzmann transport, 3 runs (24 atoms, 12 bands): from 14 s (267 irreducible k-points) to 26 s (496 irreducible k-points) on 4 vCPUs (AMD EPYC), summing to 63 s.", "Together these used 3.2 vCPU-hours."]}}